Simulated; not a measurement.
{"material": "amorphous Al₅₅Y₂₄Si₂₁ oxynitride with 44% N", "family": "silicate glasses and oxynitrides", "design": {"base": "Al", "second": "Si", "second_percent": 21, "third": "Y", "third_percent": 24, "fourth": null, "fourth_percent": 0, "nitrogen": 44}, "nominal_atomic_percent": {"Al": 23.75, "N": 25.0, "O": 31.82, "Si": 9.07, "Y": 10.36}, "method": "One cell of this glass, which learned potentials quenched from the melt and DFT then relaxed. One cell's values scatter about the glass's. Springs kept the hot anions from pairing. So fast a quench leaves more disorder than a real glass has, and the composition may really crystallise or unmix. VASP then calculated the cells in r²SCAN+rVV10 at one k-point, without spin. A cell counts as relaxed if no force is over 0.15 eV/Å. A learned potential proposes how the ions follow a strain or a field, and directions in which it slides are pinned. That can leave one cell's modulus a fifth too high. The moduli are Voigt's averages, an upper bound. Neighbours are counted within 1.32 times the cation's usual distance to its three nearest anions, and their means are over the cations. The mean bond length averages each kind of bond's median. The formation energy is from the elements' crystals and molecules, whose runs had their own cutoff and k-meshes, with no correction. The electrons' responses are plain r²SCAN's. The spectrum is of independent electrons on a finer mesh, with the empty bands raised by HSE06's shift. Tauc's line is fitted where α is 30,000 to 200,000 per cm, and no gap is given where it ends well below the cells' lowest transitions. The index is at 633 nm, from ε∞ in a finite field, with that spectrum's dispersion.", "check_against_measurements": {"summary": "Against measurements on dense films and bulk glasses of oxides and oxynitrides, this method's mean error, and its root-mean-square error in a change, were: density 1% low and 5% (45 cases); Young's modulus 18% low and 21% (29 cases); index 1% high and 3% (34 cases); dielectric constant κ 3% low and 37% (76 cases); Tauc gap 13% low and 23% (31 cases, and 1 with no value). Over amorphous materials of all sorts, they were 1% high and 2% for 50 bond lengths, and 1% high and 13% for 53 coordination numbers. No formation energy or thermal conductivity was compared.", "properties": {"density": {"bar": "met", "least_change_taken_as_resolved": "12%"}, "Young's modulus": {"bar": "missed, with an error in a change of 21% (23% among films), against a bar of 11% and 64% for predicting no change", "least_change_taken_as_resolved": "26%"}, "refractive index": {"bar": "missed, with an error in a change of 4.1% among films, against a bar of 3.5% and 19% for predicting no change", "least_change_taken_as_resolved": "7%"}, "dielectric constant κ": {"bar": "missed, with an error in a change of 37% (45% among films), against a bar of 15% and 90% for predicting no change", "least_change_taken_as_resolved": "45%"}, "Tauc gap": {"bar": "missed, with an error in a change of 23%, against a bar of 9% and 39% for predicting no change", "least_change_taken_as_resolved": "26%"}, "mean bond length": {"bar": "missed, with an error in a change of 2.7% among films, against a bar of 2% and 22% for predicting no change", "least_change_taken_as_resolved": "4%"}, "mean coordination number": {"bar": "missed, with an error in a change of 13% (15% among films), against a bar of 10% and 69% for predicting no change", "least_change_taken_as_resolved": "17%"}}}, "atoms_in_the_cell": {"Al": 23, "N": 25, "O": 32, "Si": 10, "Y": 10}, "density_g_per_cm3": 3.652, "youngs_modulus_gpa": 143.746, "mean_coordination": 4.535, "mean_bond_length_angstrom": 1.965, "formation_energy_ev_per_atom": -2.439, "bulk_modulus_gpa": 123.895, "shear_modulus_gpa": 55.006, "failures": [], "structure_from_the_learned_potential": {"cubic_cell_side_angstrom": 10.655, "positions_angstrom": {"Al": [[7.42, 0.653, 7.377], [1.963, 4.959, 8.769], [0.746, 9.003, 4.261], [5.314, 4.205, 0.916], [2.492, 5.032, 1.398], [9.342, 2.833, 10.593], [3.159, 7.844, 2.434], [0.283, 9.683, 7.06], [7.952, 2.992, 4.92], [5.473, 6.67, 1.845], [4.679, 9.239, 0.075], [6.204, 8.528, 5.966], [8.746, 10.192, 5.151], [0.563, 6.063, 2.9], [4.958, 10.241, 8.37], [10.345, 3.557, 2.882], [10.253, 5.543, 0.251], [1.678, 7.018, 6.463], [6.59, 5.649, 6.655], [4.224, 7.158, 7.951], [2.069, 10.052, 1.888], [10.023, 0.207, 9.301], [7.961, 8.676, 7.774]], "N": [[3.131, 9.006, 0.922], [0.755, 9.801, 8.794], [5.653, 3.409, 9.929], [9.742, 5.225, 2.012], [2.392, 6.669, 8.165], [10.241, 2.794, 4.765], [5.288, 5.382, 5.41], [10.461, 7.636, 3.463], [4.465, 7.93, 6.146], [5.652, 0.235, 10.026], [7.763, 1.099, 5.581], [9.161, 4.598, 9.755], [4.179, 5.597, 1.042], [4.6, 7.287, 3.372], [6.358, 9.812, 7.287], [7.216, 0.776, 2.843], [7.688, 2.145, 0.536], [10.615, 2.479, 1.338], [5.477, 5.717, 8.301], [7.393, 7.275, 6.628], [6.83, 5.406, 1.402], [10.307, 10.554, 4.245], [1.388, 8.759, 5.961], [1.385, 4.448, 3.134], [8.156, 3.377, 3.026]], "O": [[8.592, 8.893, 1.979], [7.268, 1.962, 8.489], [0.258, 5.934, 6.166], [1.045, 3.795, 7.69], [6.096, 2.876, 4.721], [1.878, 6.739, 1.922], [2.133, 1.073, 2.199], [7.101, 9.472, 4.654], [2.676, 6.228, 5.175], [9.348, 10.627, 0.176], [2.362, 9.213, 3.46], [0.439, 9.515, 1.643], [1.323, 5.208, 10.466], [7.881, 5.975, 3.842], [4.917, 0.429, 4.399], [10.055, 1.989, 9.142], [7.951, 4.368, 6.275], [1.878, 1.37, 10.304], [5.862, 8.127, 0.78], [7.93, 7.892, 9.355], [4.308, 8.651, 9.036], [2.0, 1.251, 4.903], [10.324, 7.368, 0.466], [2.797, 3.242, 1.276], [3.555, 3.347, 5.128], [3.613, 0.366, 7.539], [9.32, 9.026, 6.388], [5.502, 2.824, 2.056], [8.607, 10.331, 8.351], [3.295, 3.826, 8.75], [5.258, 3.294, 7.164], [0.224, 0.847, 6.693]], "Si": [[10.048, 8.25, 1.873], [6.48, 1.882, 9.944], [1.618, 2.146, 1.012], [5.052, 3.741, 5.598], [7.085, 2.309, 2.144], [4.895, 4.081, 8.565], [6.558, 0.438, 4.35], [8.076, 5.085, 2.531], [0.358, 1.276, 5.07], [4.281, 6.661, 4.923]], "Y": [[1.939, 1.642, 8.259], [7.56, 9.485, 0.125], [3.327, 10.01, 5.593], [9.522, 3.621, 7.734], [1.646, 8.146, 9.958], [9.123, 6.8, 5.288], [3.725, 2.183, 3.329], [9.448, 0.563, 2.166], [1.526, 4.207, 5.324], [7.213, 5.904, 9.873]]}}, "structure_relaxed_by_dft": {"cubic_cell_side_angstrom": 10.644, "positions_angstrom": {"Al": [[7.427, 0.656, 7.379], [1.956, 4.95, 8.761], [0.748, 8.994, 4.249], [5.301, 4.202, 0.917], [2.484, 5.029, 1.395], [9.322, 2.822, 10.571], [3.157, 7.837, 2.43], [0.288, 9.663, 7.058], [7.978, 2.987, 4.916], [5.474, 6.661, 1.842], [4.682, 9.231, 0.073], [6.197, 8.526, 5.963], [8.738, 10.171, 5.15], [0.563, 6.052, 2.902], [4.953, 10.235, 8.358], [10.317, 3.556, 2.874], [10.227, 5.533, 0.249], [1.674, 7.005, 6.449], [6.587, 5.643, 6.65], [4.218, 7.153, 7.939], [2.06, 10.043, 1.881], [10.025, 0.201, 9.297], [7.959, 8.672, 7.77]], "N": [[3.138, 9.001, 0.927], [0.754, 9.761, 8.793], [5.637, 3.4, 9.921], [9.732, 5.227, 2.012], [2.389, 6.659, 8.151], [10.197, 2.786, 4.761], [5.291, 5.371, 5.403], [10.446, 7.629, 3.456], [4.46, 7.919, 6.141], [5.635, 0.235, 10.024], [7.767, 1.097, 5.584], [9.134, 4.588, 9.744], [4.171, 5.6, 1.031], [4.599, 7.275, 3.367], [6.359, 9.809, 7.284], [7.204, 0.784, 2.846], [7.674, 2.139, 0.537], [10.596, 2.488, 1.323], [5.465, 5.706, 8.284], [7.38, 7.273, 6.636], [6.819, 5.389, 1.402], [10.299, 10.543, 4.246], [1.389, 8.747, 5.95], [1.372, 4.431, 3.129], [8.158, 3.377, 3.018]], "O": [[8.573, 8.892, 1.975], [7.267, 1.966, 8.487], [0.253, 5.926, 6.152], [1.045, 3.793, 7.673], [6.117, 2.858, 4.72], [1.876, 6.731, 1.921], [2.099, 1.074, 2.202], [7.092, 9.468, 4.655], [2.682, 6.208, 5.174], [9.348, 10.621, 0.182], [2.363, 9.208, 3.456], [0.434, 9.504, 1.644], [1.312, 5.196, 10.453], [7.871, 5.979, 3.843], [4.907, 0.434, 4.393], [10.056, 1.982, 9.128], [7.945, 4.364, 6.269], [1.884, 1.365, 10.288], [5.869, 8.106, 0.764], [7.95, 7.885, 9.347], [4.323, 8.64, 9.025], [1.99, 1.283, 4.902], [10.293, 7.355, 0.461], [2.788, 3.243, 1.276], [3.568, 3.345, 5.098], [3.605, 0.363, 7.526], [9.312, 9.016, 6.388], [5.493, 2.827, 2.054], [8.602, 10.322, 8.355], [3.287, 3.82, 8.744], [5.248, 3.284, 7.153], [0.231, 0.836, 6.693]], "Si": [[10.028, 8.238, 1.869], [6.466, 1.877, 9.938], [1.608, 2.145, 1.005], [5.066, 3.728, 5.582], [7.079, 2.315, 2.145], [4.888, 4.075, 8.555], [6.551, 0.457, 4.354], [8.068, 5.084, 2.53], [0.347, 1.28, 5.072], [4.286, 6.651, 4.917]], "Y": [[1.944, 1.66, 8.239], [7.561, 9.483, 0.118], [3.325, 10.003, 5.585], [9.51, 3.615, 7.722], [1.647, 8.118, 9.958], [9.109, 6.807, 5.287], [3.716, 2.17, 3.312], [9.436, 0.57, 2.169], [1.541, 4.19, 5.317], [7.189, 5.92, 9.864]]}}, "run_times": ["melt and quench on the learned potential PET-MAD-S 1.6 (with VASP's single points, to correct its pressure), 6 runs (100 to 104 atoms): 9,518 to 10,753 s each on 4 vCPUs (AMD EPYC).", "r²SCAN+rVV10 relaxation in VASP, 6 runs (100 to 104 atoms): 217 to 925 s each on 16 vCPUs (AMD EPYC, Intel Xeon).", "r²SCAN response to a field in VASP, 4 runs (100 to 104 atoms): 934 to 1,849 s each on 16 vCPUs (AMD EPYC, Intel Xeon).", "r²SCAN+rVV10 force constants in VASP, 4 runs (100 to 104 atoms): 620 to 818 s each on 16 vCPUs (AMD EPYC, Intel Xeon).", "r²SCAN+rVV10 elastic constants in VASP, 6 runs (100 to 104 atoms): 624 to 1,445 s each on 16 vCPUs (AMD EPYC, Intel Xeon).", "HSE06 levels in VASP, 4 runs (100 to 104 atoms): 115 to 304 s each on 16 vCPUs (AMD EPYC, Intel Xeon).", "r²SCAN optical spectrum in VASP, 4 runs (100 to 104 atoms): 504 to 794 s each on 16 vCPUs (AMD EPYC, Intel Xeon)."]}